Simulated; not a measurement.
{"formula": "Be2Te7Cl6", "space_group": "Pnnm", "property": "refractive index and optical absorption", "method": {"name": "r²SCAN+rVV10 by independent particles, moved to HSE06's gap, without excitons, local fields, phonons or spin–orbit coupling", "program": "dft", "known_error": "In our tests on 54 crystals with direct gaps over 1.2 eV, it missed the refractive index measured below the gap by 3% on average, while Abbe numbers were about a quarter too high, and absorption near the edge was often only half the measured."}, "notes": ["Local fields would lower the index and the absorption most for light polarised perpendicular to its chains. If p, d or f levels of Te form a band edge, spin–orbit coupling mixes them, which can brighten a weak or forbidden transition, though not one that parity forbids, and can shrink the spread between polarisations.", "The onsets share the error of HSE06's gap. In our tests on 150 semiconductors to which it gave 1 to 4 eV, HSE06 missed the measured gap by 0.3 eV on average, and was up to about 1 eV too narrow in ionic ones.", "Coordinates of k are in the reciprocal axes of the conventional cell.", "The remaining notes are on the crystal's structure and ground state.", "The gap in r²SCAN+rVV10 is typically 20 to 30% too narrow, by our tests.", "With spin–orbit coupling a gap in r²SCAN+rVV10 is usually too narrow, so it needn't be nearer the real one than the gap without."], "caution": "Some of these results are doubtful; see the notes after them.", "structure": {"cell": {"a": 5.427, "b": 9.772, "c": 16.58}, "sites": [["Be", "4e", 0, 0, 0.0803], ["Te", "2c", 0, 0.5, 0], ["Te", "4f", 0, 0.5, 0.2408], ["Te", "8h", 0.1689, 0.1105, 0.3699], ["Cl", "4g", 0.2437, 0.9136, 0], ["Cl", "8h", 0.143, 0.1508, 0.1453]], "relaxed_in": "r²SCAN+rVV10", "starting_structure": "a measured one from the Crystallography Open Database"}, "values": {"refractive_index_at_long_wavelengths": 2.79, "electronic_permittivity": 7.78, "refractive_index_at_589_nm": 3.52, "refractive_index_at_589_nm_by_polarisation": {"along a": 4.01, "along b": 2.64, "along c": 3.77}, "birefringence_at_long_wavelengths": 0.673, "birefringence_at_589_nm": 1.379, "abbe_number": null, "onset_of_direct_absorption_at_1_per_μm_eV": 2.22, "onset_above_band_gap_eV": 0.42, "onset_of_direct_absorption_at_10_per_μm_eV": 2.32, "direct_absorption_at_589_nm_per_μm": 0, "efficiency_of_an_ideal_solar_cell_0.5_μm_thick_by_direct_absorption_percent": 14.2}, "ground_state": {"method": "r²SCAN+rVV10", "program": "dft", "energy_above_hull_meV_per_atom": 0, "magnetic_order": "none"}, "notes_on_the_results": {"notes": ["Every transition is moved up by 0.47 eV, which makes the least direct gap 2.14 eV, as in HSE06. The band gap in HSE06 is 1.80 eV, and without phonons nothing is absorbed between the two.", "The transition across r²SCAN+rVV10's least direct gap, at a point near k = (0.43, 0, 0), is forbidden or nearly so: its Kane energy 2|p|²/m is under 0.01 eV. The first transition at that point whose mean Kane energy is 1 eV or more lies 0.33 eV higher.", "Some polarisation reaches 1 per μm at 2.20 eV, and at 2.34 eV all of them do, a spread of 0.14 eV. By axis, it is first reached at 2.20 eV along a, 2.34 eV along b and 2.27 eV along c.", "Up to 9 eV, the mean ε₂, smoothed by 0.1 eV, has peaks of 12 at 3.1 eV and 11 at 4.1 eV.", "The mean index rises by 0.5414 from 656 to 486 nm, for an Abbe number of 4.7, which doesn't count, since the crystal absorbs at or near those wavelengths.", "Sunlight (AM1.5G) offers 19.7 mA/cm² above the band gap of 1.80 eV, of which a film 500 nm thick on a mirror, with no reflection at its front, absorbs 10.4 by direct transitions. With only the radiative loss of a perfect absorber with that gap, a film's efficiency would be 14.2%. With so indirect a gap a real film also absorbs with a phonon's help, as silicon does, and could be far more efficient.", "Spin–orbit coupling, which is left out, narrows the least direct gap by 0.17 eV, and may move the onsets by as much. The absorption at 589 nm could then be much stronger.", "The remaining notes are on the crystal's structure and ground state.", "The ground state's band edges weren't searched for again with spin–orbit coupling, so its gap with that may be too wide."]}, "run_times": {"this_property": ["HSE06 single point with band energies (30 atoms, 8 k-points, bands at 6 k-points): 28 s on 32 vCPUs (AMD EPYC).", "r²SCAN+rVV10 single point with independent-particle optics (30 atoms, 24 k-points, 12-point k-mesh for the optics, 312 bands, k·p interpolation between the k-points): 61 s on 16 vCPUs (AMD EPYC).", "r²SCAN+rVV10 single point with independent-particle optics (30 atoms, 24 k-points, 1 k-point for the optics, 56 empty bands): 32 s on 16 vCPUs (AMD EPYC).", "Together these used 40 vCPU-minutes."]}}